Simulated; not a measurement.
{"formula": "La2Ir3ZnP4", "space_group": "P-4m2", "property": "optical response and colour of a metal", "method": {"name": "r²SCAN", "program": "dft", "known_error": "In our tests on 21 metals, its reflectance near 633 nm missed the measured one by 4 percentage points in the median, but by 19 to 28 in copper, TiN and AuAl₂, and in an earlier test by 38 in VN."}, "notes": ["The spectrum is that of independent particles, without local fields or spin–orbit coupling. The free electrons' damping isn't calculated, but taken as 0.1 eV. The transitions between bands are smeared by 0.1 eV, and their lifetimes, which would smooth peaks and dips, are left out.", "A reflectance is a flat surface's at normal incidence, and the colour is that of its mirror reflection in daylight. They and ε are means over polarisations. The film is free-standing and has that mean ε, and the sunlight is AM1.5G. The sphere is far smaller than the wavelength, and a value for a range is a mean over photon energy.", "r²SCAN misplaces the f levels of La, so the transitions from or to them are unreliable.", "The lowest plasmon is taken as the first energy at which ε₁ rises through zero with an ε₂ under 2, or under 5 if that zero is sharp. The strongest peak of energy loss can lie far higher. Over 8 eV ε₁ often grazes zero, so the plasmon can be many eV wide, and another zero could have counted. Its energy hasn't been tested against measurement."], "values": {"unscreened_plasma_energy_of_free_electrons_eV": 4.17, "least_unscreened_plasma_energy_over_polarisations_eV": 2.86, "polarisation_of_plasmon_and_onset": "across c", "lowest_plasmon_eV": 16.79, "interband_onset_eV": null, "reflectance_percent": {"450 nm": 38, "550 nm": 40, "633 nm": 39, "650 nm": 40}, "permittivity_at_633_nm": {"ε1": 3.9, "ε2": 11}, "interband_ε2": {"0.5 eV": 43, "0.75 eV": 29, "1 eV": 23, "1.25 eV": 18, "1.5 eV": 15, "2 eV": 11, "3 eV": 11, "5 eV": 11}, "colour_CIELAB": {"L*": 69, "a*": -1, "b*": 2, "C*": 2}, "sunlight_absorbed_by_an_opaque_piece_percent": 50, "daylight_through_a_10_nm_film_percent": 36, "width_of_hyperbolic_range_eV": 0.0, "absorption_of_a_small_sphere_in_water_um2_per_um3": {"400 to 700 nm": 15, "700 to 1350 nm": 8.4}, "mean_interband_ε2_from_800_to_2500_nm": 24}, "structure": {"cell": {"a": 4.247, "c": 9.611}, "sites": [["La", "2g", 0, 0.5, 0.2576], ["Ir", "1a", 0, 0, 0], ["Ir", "2g", 0, 0.5, 0.6087], ["Zn", "1b", 0.5, 0.5, 0], ["P", "1c", 0.5, 0.5, 0.5], ["P", "1d", 0, 0, 0.5], ["P", "2g", 0, 0.5, 0.8617]], "relaxed_in": "r²SCAN", "starting_structure": "a calculated one from the Alexandria database"}, "ground_state": {"method": "r²SCAN", "program": "dft", "energy_above_hull_meV_per_atom": 67, "magnetic_order": "none"}, "notes_on_the_results": {"notes": ["The free electrons' plasma energy is 4.17 eV (4.7 across c and 2.9 along c). The plasmon is given for light polarised across c, where the crystal conducts best. That polarisation's ε₁ first rises through zero at 1.76 eV, but with an ε₂ of 11 that is too damped to count as a plasmon. The lowest zero that is sharp, or has little loss, is the plasmon at 16.79 eV.", "Up to 8 eV, the mean ε₂ of the transitions between bands has a local peak of 9.9 at 7.4 eV. For light polarised across c, the ε₂ of the transitions between bands is already over 1 at 0.3 eV, the lowest energy that is looked at, so no onset is given. A clear window, in which it stays under 1 just above the plasmon, is looked for only where the plasmon lies under 5 eV.", "The absorption of a small sphere of it in water has no strong, clear peak between 0.5 and 5 eV, but rises to 40 μm² per μm³ by 5 eV. The sphere's plasmon needs ε₁ near −3.5 and a small ε₂.", "From 4.82 eV to 5.53 eV, ε₁ is negative for one polarisation and positive for another, and that is the widest of several such stretches. But to count as hyperbolic it has to be larger in size than ε₂ in both, and no such range is 0.05 eV wide. Within that stretch it comes nearest at 5.20 eV, where ε is 2.5 + 10i across c and −1.5 + 9.4i along c."]}, "run_times": {"this_property": ["r²SCAN single point with independent-particle optics (10 atoms, 384 k-points, 192-point k-mesh for the optics, 145 bands, k·p interpolation between the k-points): 79 s on 4 vCPUs (AMD EPYC)."]}}